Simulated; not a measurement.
{"formula": "C15H22O3", "space_group": "P1", "property": "spin–orbit splittings at the band edges", "method": {"name": "r²SCAN with spin–orbit coupling", "program": "dft", "known_error": "In our tests on 11 semiconductors with no atom heavier than tellurium, r²SCAN's split-off energies were typically 5% under the measured ones (in Carrier and Wei, arXiv:cond-mat/0403409), while its gaps are usually too narrow, and its spin splittings have had only one test against measurement (Sakano et al., arXiv:1205.3005)."}, "notes": ["The bands, and so the gap, were made self-consistent with spin–orbit coupling, with no atom moved.", "Coordinates of k are in the reciprocal axes of the conventional cell.", "The remaining notes are on the crystal's structure and ground state.", "In a crystal of molecules, the gap in r²SCAN+rVV10 was typically 35 to 45% narrower than by G₀W₀ in our tests."], "values": {"r²SCAN_gap_without_the_coupling_eV": 4.09, "r²SCAN_gap_with_the_coupling_eV": 4.09, "valence_top_at": "zone-boundary point k = (0.5, 0, −0.5)", "conduction_bottom_at": "zone-boundary point k = (0.5, 0.5, −0.5)", "valence_spin_splitting_meV": 0, "valence_spin_splitting_coefficient_α_eV_Å": "under 0.05", "conduction_spin_splitting_meV": 0, "conduction_spin_splitting_coefficient_α_eV_Å": "under 0.05"}, "structure": {"cell": {"a": 6.005, "b": 6.628, "c": 8.562, "alpha": 105.57, "beta": 90.78, "gamma": 90.38}, "sites": [["C", "1a", 0, 0, 0], ["C", "1a", 0.0178, 0.6292, 0.3758], ["C", "1a", 0.06, 0.337, 0.5766], ["C", "1a", 0.1662, 0.4672, 0.7333], ["C", "1a", 0.1951, 0.4644, 0.343], ["C", "1a", 0.2165, 0.3215, 0.4379], ["C", "1a", 0.3421, 0.4517, 0.2149], ["C", "1a", 0.3869, 0.1718, 0.4095], ["C", "1a", 0.431, 0.0256, 0.5136], ["C", "1a", 0.5042, 0.2984, 0.1814], ["C", "1a", 0.5262, 0.1625, 0.2791], ["C", "1a", 0.6083, 0.8713, 0.9265], ["C", "1a", 0.672, 0.2513, 0.0484], ["C", "1a", 0.7152, 0.0154, 0.2216], ["C", "1a", 0.7569, 0.0306, 0.0471], ["H", "1a", 0.0248, 0.0169, 0.8776], ["H", "1a", 0.016, 0.7166, 0.5037], ["H", "1a", 0.0205, 0.1818, 0.591], ["H", "1a", 0.046, 0.7409, 0.3051], ["H", "1a", 0.057, 0.8454, 0.0038], ["H", "1a", 0.1054, 0.1158, 0.0838], ["H", "1a", 0.1147, 0.5081, 0.9645], ["H", "1a", 0.198, 0.6278, 0.7256], ["H", "1a", 0.3065, 0.0334, 0.6064], ["H", "1a", 0.3276, 0.4019, 0.7535], ["H", "1a", 0.4517, 0.5955, 0.0565], ["H", "1a", 0.4388, 0.8629, 0.4403], ["H", "1a", 0.4334, 0.9107, 0.951], ["H", "1a", 0.5928, 0.0626, 0.5758], ["H", "1a", 0.6041, 0.2563, 0.93], ["H", "1a", 0.6429, 0.8807, 0.803], ["H", "1a", 0.6799, 0.8548, 0.2251], ["H", "1a", 0.7796, 0.6044, 0.9029], ["H", "1a", 0.8102, 0.3644, 0.0753], ["H", "1a", 0.8646, 0.0669, 0.2975], ["H", "1a", 0.8507, 0.5613, 0.3453], ["H", "1a", 0.9014, 0.406, 0.5551], ["O", "1a", 0.023, 0.468, 0.8651], ["O", "1a", 0.316, 0.5881, 0.1206], ["O", "1a", 0.6307, 0.6612, 0.9353]], "relaxed_in": "r²SCAN+rVV10", "starting_structure": "a measured one from the Crystallography Open Database"}, "ground_state": {"method": "r²SCAN+rVV10", "program": "dft", "energy_above_hull_meV_per_atom": 113, "magnetic_order": "none"}, "notes_on_the_results": {"notes": ["Without the coupling, neither edge is a threefold level that lies clear of the other bands, so no split-off energy is given.", "Spins at the valence edge: the band's two branches lie within 1 meV of each other. Near the zone-boundary point k = (0.5, 0, −0.5) they have no splitting that is linear in k, or one with a coefficient under 0.05 eV Å.", "Spins at the conduction edge: the band's two branches lie within 1 meV of each other. Near the zone-boundary point k = (0.5, 0.5, −0.5) they have no splitting that is linear in k, or one with a coefficient under 0.05 eV Å.", "The remaining notes are on the crystal's structure and ground state.", "Its volume ends 5% smaller than in the measured structure from which it began. The calculation leaves out thermal and zero-point expansion."]}, "run_times": {"this_property": ["r²SCAN single point, 2 runs (40 atoms): 7 s (36 k-points) and 19 s (120 k-points) on 16 vCPUs (AMD EPYC).", "r²SCAN single point with band energies, 2 runs (40 atoms, 36 k-points): 12 s (bands at 37 k-points) and 16 s (bands at 114 k-points) on 16 vCPUs (AMD EPYC).", "r²SCAN+SOC single point with band energies (40 atoms, 36 k-points, with a search for the band edges over many further k-points): 86 s on 16 vCPUs (AMD EPYC).", "Together these used 37 vCPU-minutes."]}}